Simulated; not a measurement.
{"formula": "KGdCuO3", "space_group": "C2/m", "property": "altermagnetism and spin splitting", "method": {"name": "r²SCAN+U (U = 3 eV on Cu)", "program": "dft", "known_error": "Its classing of a given order agreed with a second analysis for all 137 antiferromagnets in our tests, so it is as sure as the calculated order and structure."}, "notes": ["The remaining notes are on the crystal's structure and ground state.", "In our tests on ten oxides and oxychlorides of divalent Cu, the gap in r²SCAN with a U missed measured ones by 0.4 eV on average, and was from 1.0 too narrow to 0.4 too wide.", "r²SCAN+U can choose the wrong magnetic order, or give one to a crystal that really has none."], "values": {"is_altermagnet": false, "largest_spin_moment_within_a_sphere_μB": 6.86}, "structure": {"cell": {"a": 12.881, "b": 3.83, "c": 7.236, "beta": 104.5}, "sites": [["K", "4i", 0.1441, 0, 0.0633], ["Gd", "4i", 0.1503, 0, 0.5769], ["Cu", "4i", 0.4923, 0, 0.7148], ["O", "4i", 0.0074, 0, 0.3012], ["O", "4i", 0.3338, 0, 0.6323], ["O", "4i", 0.3525, 0, 0.231]], "relaxed_in": "r²SCAN+U (U = 3 eV on Cu)", "starting_structure": "a calculated one, made by putting other elements into a structure from the Materials Project or the Crystallography Open Database and relaxing it with the learned potential PET-OMat"}, "ground_state": {"method": "r²SCAN+U", "program": "dft", "energy_above_hull_meV_per_atom": 0, "magnetic_order": "antiferromagnetic"}, "notes_on_the_results": {"notes": ["In the calculated order, Cu spins are opposed in all of the Cu–Cu pairs at 3.16 Å and in all at 3.83 Å. In the calculated order, Gd spins are opposed in half of the Gd–Gd pairs at 3.60 Å and in none at 3.75 Å. The real crystal's pattern can be another.", "It isn't an altermagnet, since a translation takes one spin's atoms to the other's, which makes the two spins' bands the same at every k-point. None of the orders that were searched is one."]}}